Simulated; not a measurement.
{"formula": "Y2Ru3Ga4", "space_group": "Fmmm", "property": "Bader charges", "method": {"name": "r²SCAN, with Bader's analysis of the density", "program": "our DFT code", "known_error": "In our tests on over 100 crystals, our DFT code's and VASP's mean charges of an element differed by 0.01 e in the median, and by about 0.3 e at most, in perchlorates, where our DFT code's match a calculation with all the electrons."}, "notes": ["Sites are numbered by element in the order of the structure's list, and are given only where an element's atoms differ by 0.05 e or more.", "A Bader charge is not an oxidation state: in a salt it's usually smaller, and in an alloy it also counts how the atoms share the space.", "Our own script averages the atoms' charges, and gives any maximum of the density on a bond between two like atoms of a non-metal or metalloid to those atoms.", "Electrons between the atoms, as in an electride, count as an atom's unless the density has a maximum there.", "The remaining notes are on the crystal's structure and ground state.", "r²SCAN can give a metal moments that are too large, or that the real one lacks, and can choose the wrong order."], "caution": "The crystal's structure or ground state is in some doubt; see the notes after the results.", "values": {"mean_charges_e": {"Y": 1.63, "Ru": -0.75, "Ga": -0.26}, "charges_of_unlike_sites_e": {"Ru1": -0.71, "Ru2": -0.76}, "mean_basin_volumes_Å3": {"Y": 15.4, "Ru": 18.7, "Ga": 18.6}}, "structure": {"cell": {"a": 5.351, "b": 9.403, "c": 12.848}, "sites": [["Y", "8i", 0, 0, 0.3729], ["Ru", "4a", 0, 0, 0], ["Ru", "8e", 0.25, 0.25, 0], ["Ga", "16m", 0, 0.1728, 0.1633]], "relaxed_in": "r²SCAN", "starting_structure": "a calculated one from the Alexandria database"}, "ground_state": {"method": "r²SCAN", "program": "our DFT code", "energy_above_hull_meV_per_atom": 114, "magnetic_order": "antiferromagnetic", "kind_of_order_is_decided_in_this_method": false}, "notes_on_the_results": {"notes": ["The remaining notes are on the crystal's structure and ground state.", "The magnetic order is undecided, since the lowest states are too close to rank with confidence.", "The ground state leaves out spin–orbit coupling, which is strong on Ru, and can change or remove the moments, and with them the order and any gap."]}, "run_times": {"this_property": ["Our DFT code, r²SCAN single point with Bader charges (18 atoms, 320 k-points, spin-polarised): 26 s on 16 vCPUs (AMD EPYC)."]}}